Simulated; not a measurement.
{"step": "Pt(CH3)* → Pt(CH2)* + H*", "face": "PtSi(011)", "about": "Part of a network of reactions for the thermal atomic layer deposition of PtSi on itself. The slab was cut from the crystal at rev-vdW-DF2's lattice (a = 5.657, b = 3.626, c = 5.967 Å), and is 8.2 Å thick, with its lowest 50% of atoms held and Si outermost. In rev-vdW-DF2 it had the lowest surface energy of 37 endings of 9 low-index faces that aren't polar, each in its smallest cell, at chemical potentials midway between those of the film's equilibria with its two neighbouring solids. In rev-vdW-DF2's tests of this slab with Cl, CO and an adatom, a finer k-mesh than the energies' moved an energy of adsorption by up to 0.02 eV (1.4%), and more held layers by 0.11 eV (9.7%), where the percentages are of those energies' mean size.", "method": "Plane-wave PAW DFT in our DFT code. rev-vdW-DF2 made the structures and vibrations, from starts that learned potentials proposed, and r²SCAN+rVV10, optB88-vdW and RPBE are single points on those structures. optB88-vdW is close kin to rev-vdW-DF2, so their agreement shows little, and RPBE has no dispersion, so it binds large fragments too weakly. A star marks what is adsorbed. Each fragment is alone in its cell on a clean face, where a film that grows is crowded and rough. Energies are electronic, with no zero-point energy unless they say so. The slab is Pt48Si48, with its lowest 48 atoms held, in a cell of 1.58 nm² by 25 Å, with a dipole correction. Its k-mesh is 2×2 shifted for structures and 2×2 shifted for energies, which are extrapolated from a Gaussian smearing of 0.2 eV. Each energy had a search for lower electronic states. rev-vdW-DF2's also tested for a magnet, and the other methods have spin only where it found one. Wavenumbers are with the slab held still, so by the reduced mass the stretch of a bond to one of its atoms is too low, by up to about half where that atom is much the lighter. Reactants and products are each at their lowest found, and apart, from runs that aren't among those timed here. Atoms count as bonded within 1.22 times the sum of their covalent radii plus 0.1 Å, and hollows of different stacking aren't told apart.", "search": "The learned potential PET-MAD began 18 scans and 40 guesses with the bonds half made, and refined the lowest, which it also tried at 24 other places. Another learned potential climbed from 32 copies of the lowest tops. DFT tried 2 of the lowest paths, and a lower one may exist. Moves between sites and conformers are taken to be faster than the step. One calculator jumped between all these structures, which is the likely cause of any warning on its trajectory's energy.", "known_errors": ["Against 15 barriers of small molecules on Ru, Rh, Ir and NiAl, derived from measurements (three are those of functionals that match molecular beams, one of them RPBE), the mean absolute error was 0.41 eV (46% of the mean size) in rev-vdW-DF2, 0.50 (55%) in r²SCAN+rVV10, 0.35 (39%) in optB88-vdW and 0.16 (18%) in RPBE. On average rev-vdW-DF2 put the 7 from the gas 0.56 eV (77%) too low, the 5 splittings on the surface 0.29 eV (31%) too low and the 3 recombinations 0.28 eV (22%) too high. In rev-vdW-DF2, 29 differences between them of over 0.2 eV (0.87 on average) were 58% off, and 86% had the right sign. So rev-vdW-DF2 missed our pass mark (0.2 eV and 25%, with differences under 50% off and 85% right in sign). RPBE met it. Trends between faces are barely tested. No measured case had a halogen, a precursor or a large ligand, or was on Mo or a silicide.", "In all 26 whole reactions that were checked against tabulated enthalpies (of metal halides, carbonyls and RuO₄), all four methods put the way from the gaseous precursor to the film too far uphill, by a mean 1.6 to 1.9 eV a molecule (47% to 57% of the mean size). Their spread doesn't show this error, and how it's shared among the steps is unknown.", "A random 162 steps were searched again on PET-MAD alone, about three times as hard and from another seed. In rev-vdW-DF2 its top was over 0.1 eV lower (about 14% of a typical barrier) in 24, and that much higher in 11. Only 10 of the lower ones were converged saddles that lead to the products, and those were at most 0.5 eV lower.", "As a test of the program alone, VASP made r²SCAN+rVV10 single points on the same structures for 1099 steps of smaller fragments without spin. Its barriers differed from our DFT code's by a mean 0.004 eV (0.6% of their mean size), and by at most 0.03."], "outcome": "The top is a saddle that was converged on DFT's forces, with a negative curvature along its mode. DFT relaxations from its two sides gave the structures before and after it. Those could stop at 0.05 eV/Å, so either may be a shelf and no true minimum.", "top_above_the_reactants_eV": {"rev-vdW-DF2": 0.82, "r²SCAN+rVV10": 0.78, "optB88-vdW": 0.87, "RPBE": 0.97, "range": "0.19 eV, 22% of their mean size (0.09 eV without RPBE)"}, "reaction_energy_eV": {"rev-vdW-DF2": 0.05, "r²SCAN+rVV10": -0.05, "optB88-vdW": 0.09, "RPBE": 0.41, "range": "0.46 eV, 307% of their mean size (0.14 eV without RPBE)", "signs": "differ"}, "rates": {"about": "By transition-state theory, at kT/h over the highest in free energy of the top and the two sides, with no tunnelling, diffusion or count of equivalent paths. Where two fragments meet, a constant is per site, and is to be multiplied by both coverages. The adsorbate's atoms vibrate harmonically on a rigid slab, with imaginary modes and those under 50 cm⁻¹ raised to that, which understates the entropy of what is loosely bound.", "°C": [200, 300, 400], "forward": {"rev-vdW-DF2_zero_point_change_to_the_top_eV": -0.11, "rev-vdW-DF2_prefactor_over_the_top_at_300_°C_per_s": "8.1e+11", "log10_rate_constant_per_s": {"rev-vdW-DF2": [4.3, 5.6, 6.6], "r²SCAN+rVV10": [4.7, 6.0, 6.9], "optB88-vdW": [3.7, 5.2, 6.2], "RPBE": [2.7, 4.3, 5.5], "range": [2.0, 1.7, 1.4], "range_without_RPBE": [1.0, 0.8, 0.7]}}, "backward": {"rev-vdW-DF2_zero_point_change_to_the_top_eV": -0.02, "rev-vdW-DF2_prefactor_over_the_top_at_300_°C_per_s": "1.2e+13", "log10_rate_constant_per_s": {"rev-vdW-DF2": [5.0, 6.4, 7.5], "r²SCAN+rVV10": [4.4, 5.9, 7.0], "optB88-vdW": [4.9, 6.4, 7.4], "RPBE": [7.3, 8.4, 9.1], "range": [2.9, 2.5, 2.1], "range_without_RPBE": [0.6, 0.5, 0.5]}}}, "in_rev-vdW-DF2": {"apart": {"Pt(CH3)*": "Pt to 2 Pt and 2 Si", "Pt(CH2)*": "Pt to 3 Pt and 2 Si; C to 1 Si", "H*": "H to 1 Si"}, "along_the_path": {"before": {"eV_against_the_top_on_the_structures_mesh": -0.52, "parting_C2–H3_Å": 1.13, "bonded": "Pt to 2 Pt and 2 Si; C to 1 Si"}, "top": {"eV_against_the_top_on_the_structures_mesh": 0.0, "parting_C2–H3_Å": 1.67, "bonded": "Pt to 2 Pt and 2 Si; C to 1 Si"}, "after": {"eV_against_the_top_on_the_structures_mesh": -0.35, "parting_C2–H3_Å": 2.61, "bonded": "Pt to 2 Pt and 2 Si; C to 1 Si"}}, "at_the_top": {"bonds_to_the_slab_Å": {"Pt1–Si(s)": [2.31, 2.46], "Pt1–Pt(s)": [2.86, 2.97], "C2–Si(s)": [1.88]}, "own_bonds_Å": {"Pt1–C2": 2.17, "Pt1–H3": 1.62, "C2–H4": 1.1, "C2–H5": 1.1}, "bader_charge_e": -1.06, "bader_charges_e": {"Pt1": -0.43, "C2": -0.76, "H3": 0.02, "H4": 0.06, "H5": 0.06}, "work_function_eV": {"clean": 5.07, "with_it": 4.96}, "d_band_centre_of_the_bonded_atoms_when_clean_eV": -3.4, "largest_move_of_a_slab_atom_Å": 0.1, "wavenumbers_cm-1": "822i 40 93 121 131 338 408 578 673 890 973 1335 2001 2990 3068", "structure_Å": "Pt1 0.00 0.00 1.49; C2 1.78 1.18 1.85; H3 0.93 0.12 2.82; H4 2.70 0.63 2.07; H5 1.68 2.08 2.47; Pt(s) -0.93 1.07 -1.12; Pt(s) 1.13 -0.91 -0.97; Si(s) -1.24 -1.28 0.01; Si(s) 1.37 1.41 0.02"}}, "run_times": ["a search for a fragment's poses with the learned potential PET-MAD (101 atoms): 176 s on 16 vCPUs (AMD EPYC).", "a search for a step's saddles with the learned potential PET-MAD (101 atoms): 864 s on 16 vCPUs (AMD EPYC).", "rev-vdW-DF2 search for a saddle and its ends in our DFT code, with the learned potential PET-MAD choosing the steps (101 atoms): 2,312 s on 16 vCPUs (Intel Xeon).", "rev-vdW-DF2 relaxation of a slab in our DFT code (96 atoms): 43 s on 16 vCPUs (AMD EPYC).", "rev-vdW-DF2 single point on a slab in our DFT code, with a search for lower electronic states, 3 runs (96 to 101 atoms): 25 to 364 s each on 16 vCPUs (AMD EPYC, Intel Xeon).", "r²SCAN+rVV10 single point on a slab in our DFT code, with a search for lower electronic states, 2 runs (96 to 101 atoms): 137 to 485 s each on 16 vCPUs (AMD EPYC, Intel Xeon).", "optB88-vdW single point on a slab in our DFT code, with a search for lower electronic states, 2 runs (96 to 101 atoms): 42 to 64 s each on 16 vCPUs (AMD EPYC).", "RPBE single point on a slab in our DFT code, with a search for lower electronic states, 2 runs (96 to 101 atoms): 25 to 53 s each on 16 vCPUs (AMD EPYC).", "searches for saddles and their ends with a learned potential, and not DFT (101 atoms): 36 s on one shared H100.", "rev-vdW-DF2 force constants of an adsorbate by finite differences in our DFT code (101 atoms): 828 s on 16 vCPUs (AMD EPYC)."]}